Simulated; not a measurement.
{"formula": "Hf4WIn3", "space_group": "P4/mmm", "property": "electric field gradients and quadrupole couplings", "method": {"name": "r²SCAN", "program": "dft", "known_error": "In our tests on 74 crystals, 83 quadrupole couplings of various elements lay typically 10% from the measured ones, and within 25% four times in five, though small ones can be far off."}, "notes": ["The gradients are for atoms at rest. Vzz is the tensor's principal value of largest size. A coupling is the size of eQVzz/h, for the isotope's tabulated quadrupole moment Q (Stone, IAEA, INDC(NDS)-0833, 2021). A site's number counts its element's sites in the structure's order.", "Spin–orbit coupling is left out, which can move the gradients at and beside Hf, W and In. In our tests it moved some heavy elements' by next to nothing, and Bi's in Bi₂Se₃ by over half.", "We haven't compared a gradient at W with measurement, so the known error doesn't cover it."], "caution": "Some of these results are doubtful; see the notes after them.", "values": {"sites": {"Hf1": {"Vzz_1e21_V_per_m2": 10.8, "asymmetry": 0.0, "isotope": "177Hf", "quadrupole_coupling_size_MHz": 878, "highest_NQR_line_MHz": 188}, "Hf2": {"Vzz_1e21_V_per_m2": 11.7, "asymmetry": 0.0, "isotope": "177Hf", "quadrupole_coupling_size_MHz": 952, "highest_NQR_line_MHz": 204}, "W": {"Vzz_1e21_V_per_m2": 34.8, "asymmetry": 0.0}, "In1": {"Vzz_1e21_V_per_m2": -10.6, "asymmetry": 0.0, "Vzz_axis": "along c", "isotope": "115In", "quadrupole_coupling_size_MHz": 198, "highest_NQR_line_MHz": 33.0}, "In2": {"Vzz_1e21_V_per_m2": -5.66, "asymmetry": 0.0, "Vzz_axis": "along c", "isotope": "115In", "quadrupole_coupling_size_MHz": 106, "highest_NQR_line_MHz": 17.6}}}, "structure": {"cell": {"a": 3.337, "c": 15.029}, "sites": [["Hf", "2g", 0, 0, 0.1024], ["Hf", "2g", 0, 0, 0.3645], ["W", "1c", 0.5, 0.5, 0], ["In", "1d", 0.5, 0.5, 0.5], ["In", "2h", 0.5, 0.5, 0.235]], "relaxed_in": "r²SCAN", "starting_structure": "a calculated one from the Alexandria database"}, "ground_state": {"method": "r²SCAN", "program": "dft", "energy_above_hull_meV_per_atom": 79, "magnetic_order": "none"}, "notes_on_the_results": {"notes": ["By Löwdin's projections, In1's p orbital along the axis of Vzz holds 0.89 electrons, and the two across it 0.74 each on average; In2's p orbital along the axis of Vzz holds 0.88 electrons, and the two across it 0.78 each on average. These counts move charge from anions to cations, so they compare only between sites with like neighbours, and to about 0.03 electron. In our tests an imbalance of under 0.2 electron followed the gradient poorly.", "At Hf1, Hf2 and W, a coarser mesh of k-points may change the gradient by up to a quarter, or by 0.04 × 10²¹ V/m² where it is small."]}, "run_times": {"this_property": ["r²SCAN single point with electric field gradients (8 atoms, 2,312 k-points): 23 s on 16 vCPUs (Intel Xeon).", "r²SCAN single point with electric field gradients (8 atoms, 1,176 k-points): 54 s on 4 vCPUs (Intel Xeon).", "r²SCAN single point (8 atoms, 512 k-points): 46 s on 4 vCPUs (Intel Xeon).", "Together these used 13 vCPU-minutes."]}}